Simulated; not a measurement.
{"formula": "CsAg7S4", "space_group": "P4/n", "property": "refractive index and optical absorption", "method": {"name": "r²SCAN by independent particles, moved to HSE06's gap, without excitons, local fields, phonons or spin–orbit coupling", "program": "dft", "known_error": "In our tests on 54 crystals with direct gaps over 1.2 eV, it missed the refractive index measured below the gap by 3% on average, while Abbe numbers were about a quarter too high, and absorption near the edge was often only half the measured."}, "notes": ["The onsets share the error of HSE06's gap. In our tests on 80 compounds of Cu or Ag, HSE06 missed the measured gap by 0.35 eV on average, and was usually too narrow.", "The remaining notes are on the crystal's structure and ground state.", "r²SCAN puts Cu's and Ag's filled d levels too high, so such a compound's gap is typically 0.6 to 1.1 eV too narrow, and can close."], "caution": "Some of these results are doubtful; see the notes after them.", "values": {"refractive_index_at_long_wavelengths": 2.68, "electronic_permittivity": 7.2, "refractive_index_at_589_nm": 3.07, "refractive_index_at_589_nm_by_polarisation": {"across c": 3.14, "along c": 2.93}, "birefringence_at_long_wavelengths": 0.065, "birefringence_at_589_nm": 0.207, "abbe_number": null, "onset_of_direct_absorption_at_1_per_μm_eV": 1.43, "onset_above_band_gap_eV": 0.08, "onset_of_direct_absorption_at_10_per_μm_eV": 2.54, "direct_absorption_at_589_nm_per_μm": 4.6, "efficiency_of_an_ideal_solar_cell_0.5_μm_thick_by_direct_absorption_percent": 28.4}, "structure": {"origin_choice": 2, "cell": {"a": 11.223, "c": 8.444}, "sites": [["Cs", "2c", 0.25, 0.25, 0.1176], ["Cs", "2c", 0.25, 0.25, 0.6219], ["Ag", "4d", 0, 0, 0], ["Ag", "8g", 0.0198, 0.5395, 0.6614], ["Ag", "8g", 0.109, 0.7101, 0.387], ["Ag", "8g", 0.1148, 0.7315, 0.8796], ["S", "8g", 0.0048, 0.8048, 0.6274], ["S", "8g", 0.011, 0.8103, 0.1355]], "relaxed_in": "r²SCAN", "starting_structure": "a measured one from the Crystallography Open Database"}, "ground_state": {"method": "r²SCAN", "program": "dft", "energy_above_hull_meV_per_atom": 6, "magnetic_order": "none"}, "notes_on_the_results": {"notes": ["Every transition is moved up by 0.54 eV, which makes the least direct gap 1.35 eV, as in HSE06. That is also its band gap.", "The transition across r²SCAN's least direct gap, at Γ, is weak: its Kane energy 2|p|²/m is 0.52 eV, as a mean over polarisations (0.00 across c and 1.5 along c). The first transition at that point whose mean Kane energy is 1 eV or more lies 0.63 eV higher.", "Some polarisation reaches 1 per μm at 1.36 eV, and at 1.98 eV all of them do, a spread of 0.62 eV. By axis, it is first reached at 1.98 eV across c and 1.36 eV along c.", "Up to 8 eV, the mean ε₂, smoothed by 0.1 eV, has a peak of 7.6 at 4.2 eV.", "Light of 589 nm lies above the direct gap, so the index there is the real part of a complex one, which we haven't tested and which can change fast with the wavelength. The mean index rises by 0.2204 from 656 to 486 nm, for an Abbe number of 9.4, which doesn't count, since the crystal absorbs at or near those wavelengths.", "Sunlight (AM1.5G) offers 34.8 mA/cm² above the band gap of 1.35 eV, of which a film 500 nm thick on a mirror, with no reflection at its front, absorbs 29.5. With only the radiative loss of a perfect absorber with that gap, a film's efficiency would be 28.4%."]}, "run_times": {"this_property": ["HSE06 single point with band energies (48 atoms, 4 k-points, bands at 3 k-points): 31 s on 32 vCPUs (AMD EPYC).", "r²SCAN single point with independent-particle optics (48 atoms, 54 k-points, 530 bands, k·p interpolation between the k-points): 88 s on 16 vCPUs (AMD EPYC).", "r²SCAN single point with independent-particle optics (48 atoms, 54 k-points, 1 k-point for the optics, 68 empty bands): 44 s on 16 vCPUs (AMD EPYC).", "Together these used 52 vCPU-minutes."]}}